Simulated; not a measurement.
{"formula": "Cu3(SeO3)2Br2", "space_group": "C2/m", "property": "orbital make-up of the electronic states", "method": {"name": "r²SCAN+U+rVV10 (U = 3 eV on Cu), with Löwdin's projections of the states", "program": "our DFT code", "known_error": "In our tests on eleven compounds of Cr to Ni, VASP's U, which acts on other orbitals than our DFT code's, gave the d states 1 to 9 points more of the valence edge, in one made the lowest empty state another band's, and moved the d states' centre up by up to 0.4 eV and the anion's p down by up to 0.6 in the five where those were compared, while another choice of orbitals often changes a share by 10 to 60% of itself."}, "notes": ["Our DFT code projects the states on free atoms' orbitals, made orthogonal by Löwdin's method, and our own script averages over energy, so counts and shares are approximate.", "A shell's centre is the mean energy of the middle 80% of its filled states, over all its element's atoms, and its marks are the means around their 10% and 90% points. Its count includes its share of the bonds, so a formally empty shell has one too.", "What a shell has below the lowest energy that is counted, as in the 2s bands of N, O and F, is left out, so its count can be short.", "Energies are from the valence-band top, and states are counted down to −12 eV. A shell may have gaps between its marks, so its centre is a mean and needn't be a level. Weight in a distant band can pull a mark far out, and the centre too.", "The U lowers the filled states of the shell that it acts on and raises the empty ones, so these figures depend on its size.", "The shares of the highest filled and the lowest empty state are means over any states that are degenerate with them. Those within 0.3 eV can differ, since a flatter band nearby can outweigh that state.", "The rest of the states lies in shells that aren't named, such as most elements' outer s, or in no orbital, as between the atoms. Most metals' empty p shells aren't projected on, so their neighbours' counts and shares take in part of that weight.", "These states are calculated without spin–orbit coupling, which would split Br 4p and Se 4p.", "The remaining notes are on the crystal's structure and ground state.", "In our tests on ten oxides and oxychlorides of divalent Cu, the gap in r²SCAN with a U missed measured ones by 0.4 eV on average, and was from 1.0 too narrow to 0.4 too wide.", "r²SCAN+U+rVV10 can choose the wrong magnetic order, or give one to a crystal that really has none."], "caution": "The crystal's structure or ground state is in some doubt; see the notes after the results.", "structure": {"cell": {"a": 9.034, "b": 6.192, "c": 7.944, "beta": 109.66}, "sites": [["Cu", "2a", 0, 0, 0], ["Cu", "4i", 0.409, 0, 0.1501], ["Se", "4i", 0.1634, 0, 0.7507], ["Br", "4i", 0.2847, 0, 0.3706], ["O", "4i", 0.3545, 0, 0.8727], ["O", "8j", 0.0876, 0.1912, 0.8636]], "relaxed_in": "r²SCAN+U+rVV10 (U = 3 eV on Cu)", "starting_structure": "a calculated one, made by putting other elements into a structure from the Materials Project or the Crystallography Open Database and relaxing it with the learned potential PET-OMat"}, "values": {"filled_shells": {"Cu 3d": {"electrons_per_atom": 9.2, "centre_eV": -3.61, "lower_mark_eV": -5.6, "upper_mark_eV": -1.7}, "Se 4p": {"electrons_per_atom": 2.1, "centre_eV": -5.44, "lower_mark_eV": -7.4, "upper_mark_eV": -2.1}, "Br 4p": {"electrons_per_atom": 5.5, "centre_eV": -1.2, "lower_mark_eV": -3.4, "upper_mark_eV": -0.2}, "O 2p": {"electrons_per_atom": 4.9, "centre_eV": -3.74, "lower_mark_eV": -7.1, "upper_mark_eV": -1.1}}, "shares_within_0.3_eV_of_the_valence_band_top_percent": {"Br 4p": 76, "O 2p": 13, "Cu 3d": 9, "Se 4p": 1, "the rest": 2}, "shares_within_0.3_eV_of_the_conduction_band_bottom_percent": {"Cu 3d": 66, "O 2p": 13, "Br 4p": 12, "Se 4p": 3, "the rest": 7}, "shares_of_the_highest_filled_state_percent": {"Br 4p": 81, "Cu 3d": 9, "O 2p": 8, "the rest": 1}, "shares_of_the_lowest_empty_state_percent": {"Cu 3d": 68, "Br 4p": 12, "O 2p": 7, "Se 4p": 4, "the rest": 8}}, "ground_state": {"method": "r²SCAN+U+rVV10", "program": "our DFT code", "energy_above_hull_meV_per_atom": 8, "magnetic_order": "antiferromagnetic"}, "notes_on_the_results": {"notes": ["The remaining notes are on the crystal's structure and ground state.", "The electrons with a U may settle in several states, and this is the lowest that a search found in this cell."]}, "run_times": {"this_property": ["Our DFT code, r²SCAN+U+rVV10 single point with density of states (26 atoms, 48 k-points, 504-point k-mesh for the density of states, spin-polarised): 3.9 min on 16 vCPUs (Intel Xeon)."]}}